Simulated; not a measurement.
{"formula": "SrTeSe3", "space_group": "Pnma", "property": "lattice thermal conductivity", "of": {"temperature_K": 300}, "method": {"name": "harmonic phonons by finite displacements in r²SCAN+rVV10", "program": "Our DFT code for the forces and phonopy 4.13 for the interpolation, with our own scripts for the force constants and sums", "known_error": "In our tests of r²SCAN, 11 of 136 crystals with a measured structure had an imaginary mode, and in 7 crystals whose lowest mode was at 20i to 73i cm⁻¹, VASP's lay within 9 cm⁻¹ of it."}, "notes": ["Wavevectors q are in the reciprocal axes of the conventional cell.", "The values leave out spin–orbit coupling.", "The remaining notes are on the crystal's structure and ground state.", "The ground state's band edges weren't searched for again with spin–orbit coupling, so its gap with that may be too wide. The ground state's two gaps alone don't show whether spin–orbit coupling has inverted the bands."], "caution": "Some of these results are doubtful; see the notes after them.", "values": {"conductivity_W_per_m_K": null}, "structure": {"cell": {"a": 8.624, "b": 4.186, "c": 14.919}, "sites": [["Sr", "4c", 0.0916, 0.25, 0.1743], ["Te", "4c", 0.3311, 0.25, 0.9357], ["Se", "4c", 0.1867, 0.25, 0.7819], ["Se", "4c", 0.3603, 0.25, 0.4996], ["Se", "4c", 0.4711, 0.25, 0.1231]], "relaxed_in": "r²SCAN+rVV10", "starting_structure": "a calculated one from the Alexandria database"}, "ground_state": {"method": "r²SCAN+rVV10", "program": "our DFT code", "energy_above_hull_meV_per_atom": 23, "magnetic_order": "none"}, "notes_on_the_results": {"notes": ["No conductivity was calculated, since the Boltzmann equation needs every phonon to be real.", "There are imaginary modes at 8 of the 8 wavevectors that were calculated. The lowest calculated mode is 54i cm⁻¹ at q = (0, 1/2, 0). It has 60% of its kinetic energy on Se and 39% on Te. Se moves furthest. So the crystal would distort at 0 K, unless zero-point motion prevents it. Heat can make such a structure stable, which harmonic phonons can't show.", "The remaining notes are on the crystal's structure and ground state.", "The crystal lies 23 meV per atom above another structure of this formula, one built by analogy with a form of SrBiSe₃, in space group P2_12_12_1.", "In r²SCAN+rVV10, a gap as narrow as this crystal's is often half the real one, or less."]}, "run_times": {"this_property": ["Our DFT code, r²SCAN+rVV10 single point, 83 runs: from 25 s (20 atoms, 128 k-points) to 3.6 min (40 atoms, 64 k-points) on 16 vCPUs, summing to 2.5 h.", "Our DFT code, r²SCAN DFPT permittivity and Born charges with their ground state (20 atoms, 72 k-points, further k-points of its own for the field's response): 4.7 min on 16 vCPUs (Intel Xeon).", "phonopy, phonon spectrum and thermal properties from given force constants (20 atoms): 4 s on 4 vCPUs (AMD EPYC).", "phonopy, phonon density of states from given force constants (20 atoms): 2 s on 4 vCPUs (AMD EPYC).", "Together these used 41 vCPU-hours."]}}